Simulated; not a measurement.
{"formula": "Cd2CoF6", "space_group": "P4_2/mnm", "property": "effective masses", "method": {"name": "r²SCAN+U without spin–orbit coupling or phonons, as the bare bands' conductivity masses, averaged over each edge's carriers at 300 K", "program": "The DFT code and BoltzTraP2 26.3.1"}, "notes": ["A carrier's mass is the harmonic mean over directions.", "The distance to the next band is the least at one k-point, among the states within 0.1 eV of the edge.", "The masses are averaged over magnetic domains.", "The moments are held in their order, which a real crystal may have lost at 300 K. Another order, even of nearly the same energy, can halve or double a heavy mass.", "Values are capped at 50 mₑ. A heavier mass is only rough, and the interpolation's noise can make it far too light.", "These masses can depend strongly on the U, and with the same U two codes differed by a quarter in one of our tests. Real carriers in such a crystal may hop as small polarons, which are left out.", "The remaining notes are on the crystal's structure and ground state.", "In our tests on five chlorides and bromides, the gap in r²SCAN with a U was up to 1.5 eV too narrow. We have tested no fluoride, whose gap may be several eV too narrow.", "r²SCAN+U can choose the wrong magnetic order, or give one to a crystal that really has none."], "caution": "Some of these results are doubtful; see the notes after them.", "structure": {"cell": {"a": 4.967, "c": 10.204}, "sites": [["Cd", "4e", 0, 0, 0.3341], ["Co", "2a", 0, 0, 0], ["F", "4f", 0.2896, 0.2896, 0], ["F", "8j", 0.3134, 0.3134, 0.3442]], "relaxed_in": "r²SCAN+U (U = 2.3 eV on Co)", "starting_structure": "a calculated one from the Alexandria database"}, "values": {"electron_mass_mₑ": 0.48, "electron_masses_by_direction_mₑ": {"in the ab plane": 0.49, "along c": 0.46}, "electron_density_of_states_mass_mₑ": 0.48, "effective_density_of_conduction_states_at_300_K_per_cm3": 8.3e+18, "distance_to_the_next_conduction_band_of_its_spin_eV": 1.39, "hole_mass_mₑ": "over 50", "hole_masses_by_direction_mₑ": {"in the ab plane": "over 50", "along c": "over 50"}, "hole_density_of_states_mass_mₑ": 27, "effective_density_of_valence_states_at_300_K_per_cm3": 3.6e+21, "distance_to_the_next_valence_band_of_its_spin_eV": 0.0}, "ground_state": {"method": "r²SCAN+U", "program": "dft", "energy_above_hull_meV_per_atom": 38, "magnetic_order": "antiferromagnetic", "kind_of_order_is_decided_in_this_method": false}, "notes_on_the_results": {"notes": ["Holes: 88 mₑ in the ab plane and 1400 along c, with a harmonic mean of 130. Their density-of-states mass, with all bands and valleys, is 27.3 mₑ. Two bands of one spin meet at the edge, to within 5 meV.", "The magnetic cell is twice as large as the crystal's primitive cell. That folds the bands, so the next band can be the same one, brought from another wavevector.", "The remaining notes are on the crystal's structure and ground state.", "The magnetic order is undecided, since the lowest states are too close to rank with confidence.", "The gap depends on the order: in r²SCAN+U and on the same k-points, another state, with a net moment of 3.0 μB per formula unit, has a gap that is 0.08 eV narrower."], "on_the_method": {"known_error": "We have no test on magnets or on bands as narrow as its holes', whose masses depend strongly on the functional and the U, and whose real carriers often hop as small polarons."}}, "run_times": {"this_property": ["r²SCAN+U single point with band energies, 7 runs (36 atoms, 72 k-points, spin-polarised): from 39 s (bands at 4 k-points) to 14 min (bands at 320 k-points) on 16 vCPUs, summing to 29 min.", "BoltzTraP2, band interpolation and Boltzmann transport (36 atoms, 10 bands, 163 irreducible k-points): 7 s on 4 vCPUs (Intel Xeon).", "Together these used 7.6 vCPU-hours."]}}